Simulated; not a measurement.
{"formula": "MgAg3Sn", "space_group": "Cmcm", "property": "optical response and colour of a metal", "method": {"name": "r²SCAN", "program": "dft", "known_error": "In our tests on 21 metals, its reflectance near 633 nm missed the measured one by 4 percentage points in the median, but by 19 to 28 in copper, TiN and AuAl₂, and in an earlier test by 38 in VN."}, "notes": ["The spectrum is that of independent particles, without local fields or spin–orbit coupling. The free electrons' damping isn't calculated, but taken as 0.1 eV. The transitions between bands are smeared by 0.1 eV, and their lifetimes, which would smooth peaks and dips, are left out.", "A reflectance is a flat surface's at normal incidence, and the colour is that of its mirror reflection in daylight. They and ε are means over polarisations. The film is free-standing and has that mean ε, and the sunlight is AM1.5G. The sphere is far smaller than the wavelength, and a value for a range is a mean over photon energy. The dip is the lowest clear local minimum from 390 to 750 nm, and its place is only rough.", "r²SCAN puts the filled d bands of Ag too high, so any transitions from them begin too low, in a true metal by some tenths of an eV.", "The lowest plasmon is taken as the first energy at which ε₁ rises through zero with an ε₂ under 2, or under 5 if that zero is sharp. The strongest peak of energy loss can lie far higher. Over 8 eV ε₁ often grazes zero, so the plasmon can be many eV wide, and another zero could have counted. Its energy hasn't been tested against measurement.", "The remaining notes are on the crystal's structure and ground state.", "r²SCAN puts grey tin, the reference for Sn, about 0.1 eV per atom too far below white tin, the metal (against the real difference in Mehl et al., arXiv:2010.07168). So a metal's formation energy can be about 0.1 eV too high for each Sn atom, as our fit to measured intermetallics also finds, with a wide scatter. That changes its energy above the hull only where elemental Sn is a competing phase."], "values": {"unscreened_plasma_energy_of_free_electrons_eV": 6.15, "least_unscreened_plasma_energy_over_polarisations_eV": 5.79, "polarisation_of_plasmon_and_onset": "none, as they are those of the mean ε", "lowest_plasmon_eV": 9.67, "interband_onset_eV": null, "reflectance_percent": {"450 nm": 64, "550 nm": 65, "633 nm": 67, "650 nm": 68}, "permittivity_at_633_nm": {"ε1": -13, "ε2": 19}, "dip_in_reflectance": {"wavelength_nm": 490, "reflectance_percent": 63}, "interband_ε2": {"0.5 eV": 72, "0.75 eV": 53, "1 eV": 33, "1.25 eV": 26, "1.5 eV": 25, "2 eV": 18, "3 eV": 12, "5 eV": 3.5}, "plasmonic_quality_−ε1/ε2_at_633_nm": 0.69, "colour_CIELAB": {"L*": 85, "a*": 1, "b*": 1, "C*": 2}, "sunlight_absorbed_by_an_opaque_piece_percent": 28, "daylight_through_a_10_nm_film_percent": 24, "width_of_hyperbolic_range_eV": 0.0, "absorption_of_a_small_sphere_in_water_um2_per_um3": {"400 to 700 nm": 15, "700 to 1350 nm": 3.9}, "mean_interband_ε2_from_800_to_2500_nm": 39}, "structure": {"cell": {"a": 4.283, "b": 20.369, "c": 4.336}, "sites": [["Mg", "4c", 0, 0.1468, 0.25], ["Ag", "4c", 0, 0.5492, 0.25], ["Ag", "4c", 0, 0.7498, 0.25], ["Ag", "4c", 0, 0.9534, 0.25], ["Sn", "4c", 0, 0.3498, 0.25]], "relaxed_in": "r²SCAN", "starting_structure": "a calculated one from the Alexandria database"}, "ground_state": {"method": "r²SCAN", "program": "dft", "energy_above_hull_meV_per_atom": 44, "magnetic_order": "none"}, "notes_on_the_results": {"notes": ["The free electrons' plasma energy is 6.15 eV (5.8 along a, 6.3 along b and 6.4 along c). With the transitions between bands, the lowest plasmon lies at 9.67 eV, where the mean ε₁ rises through zero and ε₂, with the free electrons' part, is 1.4.", "The mean ε₂ of the transitions between bands is already over 1 at 0.3 eV, the lowest energy that is looked at, so no onset is given. A clear window, in which it stays under 1 just above the plasmon, is looked for only where the plasmon lies under 5 eV.", "At 633 nm, by axis, ε is −13 + 20i along a, −20 + 21i along b and −6.0 + 14i along c. Depending on the polarisation, it reflects 68% along a, 75% along b and 58% along c, a contrast of 17 points.", "The absorption of a small sphere of it in water has no strong, clear peak between 0.5 and 5 eV, but rises to 145 μm² per μm³ by 5 eV. The sphere's plasmon needs ε₁ near −3.5 and a small ε₂."]}, "run_times": {"this_property": ["r²SCAN single point with independent-particle optics (10 atoms, 360 k-points, 180-point k-mesh for the optics, 138 bands, k·p interpolation between the k-points): 1.7 min on 4 vCPUs (AMD EPYC)."]}}